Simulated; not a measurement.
{"formula": "BiOI", "space_group": "P4/nmm", "property": "the optical frequencies, with the atoms that move in each", "method": {"name": "lattice dynamics at Γ, starting from the crystal as relaxed in MS2", "program": "VASP 6.6.1", "run_in": "MS2", "as_run": ["VASP calculated the vibrations at Γ from displacements in MS2, for the relaxed crystal."], "in_general": "The harmonic frequencies at the zone centre of the primitive cell are calculated in the ground state's own method and magnetic order, for a metal or an insulator. They leave out the longitudinal shift, anharmonicity and the rest of the zone, so they can't show that a crystal is stable. Against 15 or more crystals' measurements, r²SCAN's and HSE06's highest frequency was typically 2 or 3% off, more if soft. Our DFT code gives the force constants, or VASP the forces on displaced atoms, from which our own scripts take them. The scripts impose the crystal's symmetry and the acoustic sum rule, and find the modes."}, "notes": ["VASP calculated the vibrations at Γ from displacements in MS2, for the relaxed crystal."], "values": {"lowest_optical_vibration_at_Γ_in_cm⁻¹": 48, "highest_vibration_at_Γ_without_the_longitudinal_shift_in_cm⁻¹": 448}, "structure": {"origin_choice": 2, "cell": {"a": 3.989, "c": 9.654}, "sites": [["Bi", "2c", 0.25, 0.25, 0.1265], ["O", "2a", 0.75, 0.25, 0], ["I", "2c", 0.25, 0.25, 0.6834]], "relaxed_in": "MS2", "starting_structure": "a measured one from the Crystallography Open Database"}, "notes_on_the_results": {"notes": ["Optical vibrations at Γ in cm⁻¹, each with the element that has the largest share of its kinetic energy: 48 (×2, 62% I), 54 (×2, 90% I), 64 (×2, 90% Bi), 81 (93% I), 97 (64% I), 152 (93% Bi), 248 (×2, 95% O), 358 (100% O), 395 (×2, 100% O), 448 (94% O). In a polar crystal these are the transverse frequencies.", "Each element's frequency in cm⁻¹, if one of its atoms moved in every primitive cell, all in step, with the other atoms held, as a root mean square over sites and directions: Bi 90, O 353 and I 66. That leaves out the forces between an atom and its own copies, the nearest 4.0 Å away, so an atom that moved alone could be far faster. The root mean square of all the frequencies at Γ, with the three acoustic ones as zero, is 214 cm⁻¹."]}, "run_times": {"this_calculation": ["VASP, MS2 forces in one displaced cell for Γ phonons, 12 runs (6 atoms, 100 k-points): 53 s to 2.5 min each on 16 vCPUs (AMD EPYC), summing to 14 min."]}}